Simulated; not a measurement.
{"step": "Mo(C6H6)2* → Mo(cyclo[CCHCHCHCHCH])(C6H6)* + H*", "covered_by": "CO*, 16 in the cell, or 9.1 a nm²", "abbreviations": {"C6H6": "benzene, C6H6"}, "face": "Mo(110)", "about": "Part of a network of reactions for the thermal atomic layer deposition of Mo on itself. The slab was cut from the crystal at rev-vdW-DF2's lattice (a = 3.149 Å), and is 6.7 Å thick, with its lowest 50% of atoms held. In rev-vdW-DF2's tests of this slab with Cl, CO and an adatom, a finer k-mesh than the energies' moved an energy of adsorption by up to 0.03 eV (1.5%), a wider cell (where the site was the same) by 0.02 eV (0.8%), and more held layers by 0.02 eV (0.9%), where the percentages are of those energies' mean size. ", "method": "Plane-wave PAW DFT in our DFT code. rev-vdW-DF2 made the structures and vibrations, from starts that learned potentials proposed, and r²SCAN+rVV10, optB88-vdW and RPBE are single points on those structures. optB88-vdW is close kin to rev-vdW-DF2, so their agreement shows little. RPBE has no dispersion, so it binds large fragments too weakly, to the slab and to each other. A star marks what is adsorbed. Energies are electronic, with no zero-point energy unless they say so. PET-MAD ran with D3 dispersion. The slab is Mo100, with its lowest 50 atoms held, in a cell of 1.75 nm² by 27.5 Å, with a dipole correction. Its k-mesh is 2×2 shifted for structures and 3×3 for energies, which are extrapolated from a Gaussian smearing of 0.2 eV. Each energy had a search for lower electronic states. rev-vdW-DF2's also tested for a magnet, and the other methods have spin only where it found one. In a bond or a structure the slab's atoms are marked (s) and the layer's (l), and z is from the slab's highest atom under the layer alone. Atoms count as bonded within 1.22 times the sum of their covalent radii plus 0.1 Å, and hollows of different stacking aren't told apart. Wavenumbers are with the slab held still, so by the reduced mass the stretch of a bond to one of its atoms is too low, by up to about half where that atom is much the lighter. The layer is held still too, so the stretch of a heavy atom's bond to one of its light atoms can be several times too low. The layer's copies are spectators, and whatever the equation names is added to them. Every structure has that same count, which stay whole on the slab but are arranged anew, and its energy is taken against the layer alone, as its own search arranged it, which needn't be the lowest way. What is added can squeeze the spectators into the rest of a small cell, which can cost more than on a wide face at this coverage. Only a metal atom that is added, bare or in a complex, may bond to spectators, and not if one of its ligands is their like. Any other bond to one counts as another species, and so as another step. Whether such a layer would form, or last at a process's temperature, isn't tested here. Each reactant and product is at its lowest found, in a cell of its own with the whole layer. But Mo(C6H6)2* was sought by landing the free molecule, so a lower form may lie behind a barrier. A path may pass through such a form, and the values still count from the given one.", "the_layer_alone_in_rev-vdW-DF2": {"copies_by_their_bonds": {"C to 1 Mo": 5, "C to 3 Mo": 4, "C to 2 Mo": 3, "C to 2 Mo; O to 1 Mo": 2, "C to 3 Mo; O to 1 Mo": 1, "C to 4 Mo; O to 2 Mo": 1}}, "search": "The learned potential PET-MAD began 18 scans and 40 guesses with the bonds half made, tried tops in 64 further arrangements of the spectators, and refined the lowest. DFT tried 3 of its lowest paths, and a lower one may exist. Moves between sites, of the spectators too, are taken to be faster than the step.", "known_errors": ["Against 15 barriers of small molecules on Ru, Rh, Ir and NiAl, derived from measurements (three are those of functionals that match molecular beams, one of them RPBE), the mean absolute error was 0.41 eV (46% of the mean size) in rev-vdW-DF2, 0.50 (55%) in r²SCAN+rVV10, 0.35 (39%) in optB88-vdW and 0.16 (18%) in RPBE. On average rev-vdW-DF2 put the 7 from the gas 0.56 eV (77%) too low, the 5 splittings on the surface 0.29 eV (31%) too low and the 3 recombinations 0.28 eV (22%) too high. In rev-vdW-DF2, 29 differences between them of over 0.2 eV (0.87 on average) were 58% off, and 86% had the right sign. So rev-vdW-DF2 missed our pass mark (0.2 eV and 25%, with differences under 50% off and 85% right in sign). RPBE met it. Trends between faces are barely tested. No measured case had a halogen, a precursor or a large ligand, or was on Mo or a silicide.", "In all 26 whole reactions that were checked against tabulated enthalpies (of metal halides, carbonyls and RuO₄), all four methods put the way from the gaseous precursor to the film too far uphill, by a mean 1.6 to 1.9 eV a molecule (47% to 57% of the mean size). Their spread doesn't show this error, and how it's shared among the steps is unknown.", "That check is of clean faces. Among spectators only two values were checked, water's binding among O on Ru and CO's barrier to burning among O on Rh (with 0.44 of a layer, against the measured 0.5), and the mean absolute error was 0.18 eV (20% of the mean size) in rev-vdW-DF2, 0.33 (37%) in r²SCAN+rVV10, 0.18 (21%) in optB88-vdW and 0.27 (30%) in RPBE. These are too few for a pass.", "A lower arrangement may exist. A fragment that is no step's reactant has seldom had such a start.", "Of 161 random states and tops on covered faces, a search twice as long from another seed found one lower by over 0.1 eV for 29 (18%), by 1.12 eV at most, and only a higher one for 25. It found one for 1 of the 2 that had none.", "In 14 random cases with no spin in the narrower cells, VASP's r²SCAN+rVV10 gave the saddles' heights over their two ends within 0.008 eV of this program's on average (1.0% of their mean size), and 0.04 eV at worst."], "outcome": "The top is a saddle that was converged on DFT's forces, with a negative curvature along its mode. DFT relaxations from its two sides gave the structures before and after it. Those could stop at 0.05 eV/Å, so either may be a shelf and no true minimum. It's the highest point of a path of several stages, not all of which DFT followed.", "top_above_the_reactants_eV": {"covered": {"rev-vdW-DF2": 0.87, "r²SCAN+rVV10": 0.94, "optB88-vdW": 0.74, "RPBE": 0.86, "range": "0.20 eV, 23% of their mean size (0.20 eV without RPBE)"}, "clean": {"rev-vdW-DF2": 0.67, "r²SCAN+rVV10": 0.72, "optB88-vdW": 0.69, "RPBE": 0.71}}, "top_above_the_free_molecule_eV": {"covered": {"rev-vdW-DF2": -1.4, "r²SCAN+rVV10": -1.67, "optB88-vdW": -1.44, "RPBE": 1.59, "range": "3.26 eV, 214% of their mean size (0.27 eV without RPBE)", "signs": "differ, but only by RPBE's"}, "clean": {"rev-vdW-DF2": -1.34, "r²SCAN+rVV10": -1.53, "optB88-vdW": -1.17, "RPBE": 0.57}}, "rates": {"about": "By transition-state theory, at kT/h over the highest in free energy of the top and the two sides, with no tunnelling, diffusion or count of equivalent paths. Where two fragments meet, a constant is per site, and is to be multiplied by both coverages. The adsorbate's atoms vibrate harmonically on a rigid slab, with imaginary modes and those under 50 cm⁻¹ raised to that, which understates the entropy of what is loosely bound. They leave out the layer's own vibrations and the entropy of its arrangements. The products apart have no energy here, so no rise to them is counted.", "°C": [200, 300, 400], "forward": {"rev-vdW-DF2_zero_point_change_to_the_top_eV": -0.16, "rev-vdW-DF2_prefactor_over_the_top_at_300_°C_per_s": "4.0e+12", "log10_rate_constant_per_s": {"rev-vdW-DF2": [5.0, 6.3, 7.3], "r²SCAN+rVV10": [4.2, 5.7, 6.8], "optB88-vdW": [6.4, 7.5, 8.3], "RPBE": [5.0, 6.4, 7.4], "range": [2.2, 1.8, 1.5], "range_without_RPBE": [2.2, 1.8, 1.5]}}, "from_the_gas": {"about": "Of an ideal gas that is trapped at every collision, and then either leaves or takes this step, on 15 sites a nm². It assumes a free way to where the path begins, which may be a ready hole in the layer, so the real chance may be orders of magnitude lower.", "collisions_per_site_and_s_at_10_Pa": [5100.0, 4600.0, 4300.0], "log10_chance_per_collision_if_the_way_in_is_free": {"rev-vdW-DF2": [0.0, 0.0, 0.0], "r²SCAN+rVV10": [0.0, 0.0, 0.0], "optB88-vdW": [0.0, 0.0, 0.0], "RPBE": [-20.3, -17.5, -15.4], "range": [20.3, 17.5, 15.4], "range_without_RPBE": [0.0, 0.0, 0.0]}}}, "in_rev-vdW-DF2": {"apart": {"Mo(C6H6)2*": "C to 2 Mo (×2); C to 1 Mo (×4)"}, "along_the_path": {"before": {"eV_against_the_top_on_the_structures_mesh": -0.12, "parting_C10–H11_Å": 2.16, "bonded": "C to 1 Mo (×2); C to 3 Mo"}, "top": {"eV_against_the_top_on_the_structures_mesh": 0.0, "parting_C10–H11_Å": 2.32, "bonded": "C to 1 Mo (×2); C to 3 Mo; H to 1 Mo"}, "after": {"eV_against_the_top_on_the_structures_mesh": -1.03, "parting_C10–H11_Å": 2.71, "bonded": "C to 1 Mo (×2); C to 3 Mo; H to 3 Mo"}}, "at_the_top": {"bonds_to_the_slab_Å": {"C8–Mo(s)": [2.51], "C10–Mo(s)": [2.24, 2.25, 2.42], "H11–Mo(s)": [1.98], "C12–Mo(s)": [2.39]}, "own_bonds_Å": {"Mo1–C2": 2.3, "Mo1–C4": 2.33, "C2–C4": 1.42, "Mo1–C6": 2.3, "C4–C6": 1.42, "Mo1–C8": 2.27, "C6–C8": 1.42, "Mo1–C10": 2.3, "C8–C10": 1.47, "Mo1–H11": 2.11, "Mo1–C12": 2.27, "C2–C12": 1.42, "C10–C12": 1.47, "Mo1–C14": 2.34, "Mo1–C16": 2.36, "C14–C16": 1.42, "Mo1–C18": 2.35, "C16–C18": 1.41, "Mo1–C20": 2.31, "C18–C20": 1.42, "Mo1–C22": 2.31, "C20–C22": 1.42, "Mo1–C24": 2.29, "C14–C24": 1.41, "C22–C24": 1.43}, "bader_charge_e": 0.18, "bader_charges_e": {"Mo1": 1.26, "C2": -0.07, "C4": -0.08, "C6": -0.07, "C8": -0.22, "C10": -0.57, "C12": -0.27, "C14": -0.09, "C16": -0.09, "C18": -0.09, "C20": -0.1, "C22": -0.11, "C24": -0.1}, "work_function_eV": {"the_layer_alone": 6.41, "with_it": 4.53}, "wavenumbers_cm-1": "395i 51 64 79 91 100 130 148 169 202 283 305 312 331 347 373 393 407 439 447 469 546 574 587 606 612 624 712 737 785 847 857 871 888 891 926 933 945 962 969 970 987 992 1004 1012 1019 1067 1118 1127 1135 1137 1149 1164 1294 1319 1341 1374 1380 1421 1435 1446 1451 1487 1495 2758 2973 3097 3104 3108 3114 3116 3126 3136 3143 3187", "to_the_nearest_spectators_Å": ["H17–O(l) 2.17", "H17–O(l) 2.21", "H15–O(l) 2.30"], "structure_Å": "Mo1 0.00 0.00 3.61; C2 -1.42 -1.79 3.41; H3 -2.41 -1.92 3.85; C4 -0.25 -2.27 4.05; H5 -0.34 -2.75 5.03; C6 1.03 -2.06 3.49; H7 1.92 -2.36 4.03; C8 1.17 -1.39 2.24; H9 2.18 -1.07 1.96; C10 0.00 -0.92 1.49; H11 -0.20 1.34 1.99; C12 -1.30 -1.16 2.14; H13 -2.20 -0.65 1.75; C14 1.32 1.71 4.51; H15 2.18 2.17 4.03; C16 0.02 2.25 4.33; H17 -0.10 3.13 3.71; C18 -1.14 1.63 4.87; H19 -2.12 2.05 4.67; C20 -0.97 0.47 5.65; H21 -1.84 -0.04 6.07; C22 0.33 -0.05 5.89; H23 0.44 -0.96 6.47; C24 1.48 0.53 5.28; H25 2.47 0.10 5.43; Mo(s) 1.18 -1.73 -0.24; Mo(s) -1.57 -1.71 -0.17; Mo(s) 0.20 0.84 0.12; O(l) -1.71 4.26 2.79; O(l) 1.59 4.28 2.88; O(l) 3.59 1.64 2.30"}}, "notes": ["In RPBE the reactant lies above the free molecule at this structure, so barriers and rates from that state mean little there."], "doubts": ["The barrier to getting through the layer from the gas has no estimate here, and may be what limits this step.", "Some of these results are doubtful; see the notes after them."], "notes_on_the_results": {"doubts": ["Mo(C6H6)2* had the program's warning on its electronic state: unconfirmed state.", "The new bond has already formed in the minimum before this top. DFT didn't follow the way there, so the barrier may be too low."]}, "run_times": ["a search for a fragment's layers with the learned potential PET-MAD (166 atoms): 9,360 s on 16 vCPUs (AMD EPYC).", "anneals by molecular dynamics, and relaxations with a learned potential, and not DFT (132 atoms): 78 s on one shared H100.", "relaxations with a learned potential, and not DFT (132 atoms): 2 s on one shared H100.", "rev-vdW-DF2 relaxation of a slab in our DFT code, 4 runs (132 atoms): 332 to 587 s each on 16 vCPUs (AMD EPYC, Intel Xeon).", "rev-vdW-DF2 single point on a slab in our DFT code, with a search for lower electronic states, 2 runs (132 atoms): 164 to 453 s each on 16 vCPUs (AMD EPYC, Intel Xeon).", "a search for a fragment's poses with the learned potential PET-MAD (125 atoms): 539 s on 16 vCPUs (AMD EPYC).", "a search for a step's saddles with the learned potential PET-MAD, 2 runs (125 to 157 atoms): 1,010 to 4,515 s each on 16 vCPUs (AMD EPYC, Intel Xeon).", "a search for a fragment's poses among spectators with the learned potential PET-MAD (157 atoms): 985 s on 16 vCPUs (AMD EPYC).", "rev-vdW-DF2 search for a saddle and its ends in our DFT code, with the learned potential PET-MAD choosing the steps (157 atoms): 18,722 s on 16 vCPUs (AMD EPYC).", "a run of our DFT code that needed more memory, 2 runs (132 to 157 atoms): 203 to 252 s each on 16 vCPUs (AMD EPYC).", "rev-vdW-DF2 single point on a slab in our DFT code, with a search for lower electronic states, 2 runs (132 to 157 atoms): 410 to 1,333 s each on 32 vCPUs (AMD EPYC, Intel Xeon).", "r²SCAN+rVV10 single point on a slab in our DFT code, with a search for lower electronic states, 2 runs (132 to 157 atoms): 353 to 691 s each on 16 vCPUs (AMD EPYC, Intel Xeon).", "optB88-vdW single point on a slab in our DFT code, with a search for lower electronic states, 2 runs (132 to 157 atoms): 203 to 354 s each on 16 vCPUs (Intel Xeon).", "RPBE single point on a slab in our DFT code, with a search for lower electronic states, 2 runs (132 to 157 atoms): 350 to 415 s each on 16 vCPUs (Intel Xeon).", "rev-vdW-DF2 force constants of an adsorbate by finite differences in our DFT code, 5 runs (157 atoms): 1,552 to 3,258 s each on 16 vCPUs (AMD EPYC, Intel Xeon)."]}